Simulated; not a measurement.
{"property": "core-level binding energies and their shifts (XPS)", "surface": "bare Mo(110)", "species": "AlH3(NMe3) (trihydrido(trimethylamine)aluminium), after a reaction on the surface. It is split into C3H11AlN (bonded to the surface's Mo) and H (bonded to the surface's Mo). Within the adsorbate 1 Al–H bond opened.", "structure_from": "r²SCAN+rVV10 in our DFT code relaxed it, after a search with a learned potential. That search was for the whole adsorbate and met this product on the way, so other products may lie lower, and the barrier to it wasn't calculated. In that functional it lies at -4.14 eV from the clean slab and the free adsorbate.", "series": ["Core levels of the products of the adsorption of compounds of Al on bare Mo(110), changing the ligands", "Core levels of the products of the adsorption of AlH3(NMe3) on the close-packed faces of bare metals, changing the metal", "Core levels of the products of the adsorption of AlH3(NMe3) on the metals, nitrides and oxides that meet in selective deposition, changing the surface"], "slab": "The slab was cut from the bulk crystal, with 4 atomic layers. The lowest 2 are held at the bulk's places. Here its cell has 64 Mo, Al, 12 H, 3 C and N in all, on 1.12 nm², which makes 0.89 of the added species per nm².", "definition": "A binding energy is the energy that takes one electron out of that atom's core shell, with the other electrons relaxed and the nuclei held, as in the main line of an X-ray photoelectron spectrum (XPS). It counts from the Fermi level. For a shift from a gas, the clean face's work function is added. A shift is this line less the other, so that a positive one is a higher binding energy. Its initial-state part is the change in the depth of the shell's Kohn–Sham level without a hole, and its final-state part is the rest, which is negative where the hole is better screened. Satellites, multiplets and vibrations are left out.", "method": "Plane-wave PAW DFT in VASP 6.6.1, in r²SCAN, RPBE and PBEsol, all on that one structure, with a cutoff of 450 eV, real-space projectors, Gaussian smearing of 0.15 eV, a Γ-centred 3×3 mesh, and the Coulomb kernel cut off across the vacuum. The PAW files are Mo_sv, Al_GW, H, C and N_GW. Each energy is the difference of two self-consistent total energies, with and without the hole (ΔSCF). The hole is spherical and has no spin, and the rest of the core is frozen. The runs have no spin. The electron goes to the Fermi level. Our own classical correction, for a charge and its mirror image with the calculated dipole, takes out the repulsion of the hole's periodic images. Charges are Bader's, from critic2, and count the hole's own. They're only a rough guide to a shift, since a hole makes its atom's basin swell, and the border between two atoms of one element moves easily. So a species' gain of Bader electrons overstates what the hole draws from the slab, most of all where its atom is bonded to the surface. A bond here is a distance within about 0.4 Å of the sum of two covalent radii. For H that is 0.3 Å, so a line's fragment may be named without an H that bridges to the surface.", "scale": "The calculation gives only differences, so each functional is made to match one measured line of each element, which no shift depends on: Al 2p3/2 at 72.7 eV from the Fermi level in aluminium (as given by Preobrajenski et al., 2021); N 1s at 405.52 eV in NH3 gas (as given by Jana and Herbert, 2023); C 1s at 290.84 eV in CH4 gas (as given by Wang and Chong, 2025); Mo 3d5/2 at 227.9 eV from the Fermi level in molybdenum (as given by the X-Ray Data Booklet).", "known_errors": "Our lab check was on faces of metals, clean and with atoms or small molecules. r²SCAN missed 19 measured shifts of the substrate's own top atoms by 0.07 eV on average, or 20% of their mean size (RPBE by 0.06 eV and PBEsol by 0.06 eV), and by 0.1 at most, and had the right sign in 15 of the 15 of 0.2 eV or more. It missed 34 binding energies by 0.20 eV on average, or 0.05% (RPBE by 0.26 eV and PBEsol by 0.27 eV), and by 0.7 at most. In a change of those from one species or surface to another it missed by 0.29 eV, or 23% of the changes' mean size. That met our own marks. It had no case like this one, with such a species on this sort of substrate, so these values' errors may be larger. The scale of Al is set in a metallic crystal, and carries over to other materials less well. On such scales r²SCAN's binding energies of gases were off from measurements by -0.1 to +0.1 eV for Sn, -1.2 to -0.3 eV for Ti, -1.1 to -0.3 eV for Cr, +0.3 to +0.4 eV for Fe and +0.2 to +0.9 eV for Co (at most 0.3%), and no other element was tested. A distance between such a line and another element's has that error too, and shifts between like compounds should be surer. On the molecules by which we chose the PAW files, r²SCAN's shifts differed on average from those of all-electron PySCF, whose whole core relaxes, by 0.15 eV for Al (6%; 6 molecules; 0.09 eV in the final-state part alone), 0.04 eV for N (1%; 8 molecules; 0.02 eV in the final-state part alone), 0.05 eV for C (1%; 10 molecules; 0.03 eV in the final-state part alone) and 0.17 eV for Mo (3%; 4 molecules; 0.04 eV in the final-state part alone). In tests on Al, Cu or Ru, a line moved by 0.02 eV on average and 0.07 at most with the holes twice as far apart, at the same coverage (6 holes, in PBEsol); by 0.01 eV on average and 0.02 at most with a finer k-mesh (6 holes, in PBEsol); by 0.04 eV on average and 0.14 at most with a cutoff of 600 eV and exact projectors (6 holes, in r²SCAN). At the top of a tall species the holes' distance moved one by 0.11 eV. No thicker slab of a metal was tested. No shift of a surface species from a free molecule was checked against measurements, and such a one also has the error of the face's vacuum level. The lines are for this coverage, and include the field of the species in the other cells. In three PBEsol tests outside metals, a quarter of the coverage moved a line by 0.14 to 0.37 eV, or 14 to 27% of the species' change to the vacuum level. A line also depends on its structure: bonds 0.02 Å shorter moved one molecule's Hf 4f by 0.22 eV.", "substrate": {"about": "Its own lines are of a hole in a supercell of 64 atoms of the bulk crystal, at the slab's calculated lattice. The scales' crystals have lattices of their own, so even a pure metal's line can differ a little from the one that sets its scale.", "binding_energy_eV": {"Mo 3d5/2": {"r²SCAN": 227.9, "RPBE": 227.9, "PBEsol": 227.9}}, "clean_face's_work_function_eV": {"r²SCAN": 4.63, "RPBE": 4.45, "PBEsol": 4.74}, "work_function_with_the_species_in_r²SCAN_eV": 2.65}, "lines": [{"line": "Al 2p3/2", "atom": "Al1", "which_is": "Al in C3H11AlN, bonded to 2 H and N, and to 3 Mo of the surface", "atoms_like_it_with_itself": 1, "bond_lengths_ang": {"H": [1.8, 1.81], "N": [1.99], "surface Mo": [2.55, 2.55, 2.67]}, "height_over_the_clean_face's_outermost_heavy_atom_ang": 2.0, "binding_energy_eV": {"r²SCAN": 72.94, "RPBE": 73.0, "PBEsol": 72.94}, "shifts": [{"from": "free AlH3(NMe3)'s Al bonded to 3 H and N", "eV": {"r²SCAN": -0.9, "RPBE": -1.01, "PBEsol": -0.75}, "initial-state_part_in_r²SCAN_eV": 2.31, "final-state_part_in_r²SCAN_eV": -3.21}], "in_r²SCAN": {"bader_charge_without_and_with_the_hole_e": [1.55, 0.77], "species'_gain_of_bader_electrons_with_the_hole": 1.41, "correction_for_the_hole's_images_already_included_eV": 0.0}}, {"line": "N 1s", "atom": "N2", "which_is": "N in C3H11AlN, bonded to 3 C and Al", "atoms_like_it_with_itself": 1, "bond_lengths_ang": {"C": [1.48, 1.48, 1.48], "Al": [1.99]}, "height_over_the_clean_face's_outermost_heavy_atom_ang": 4.0, "doubt": "With a hole in every cell the work function is under 2 eV, so the species probably draws too many electrons. In one such test, putting the holes twice as far apart cut those by 30%, and the line by 0.11 eV.", "binding_energy_eV": {"r²SCAN": 402.12, "RPBE": 402.11, "PBEsol": 402.13}, "shifts": [{"from": "free AlH3(NMe3)'s N bonded to 3 C and Al", "eV": {"r²SCAN": 0.18, "RPBE": 0.03, "PBEsol": 0.17}, "initial-state_part_in_r²SCAN_eV": 1.95, "final-state_part_in_r²SCAN_eV": -1.77}], "in_r²SCAN": {"bader_charge_without_and_with_the_hole_e": [-1.31, -1.23], "species'_gain_of_bader_electrons_with_the_hole": 0.69, "correction_for_the_hole's_images_already_included_eV": -0.11}}, {"line": "C 1s", "atom": "C3", "which_is": "C in C3H11AlN, bonded to 3 H and N", "atoms_like_it_with_itself": 3, "bond_lengths_ang": {"H": [1.09, 1.09, 1.09], "N": [1.48]}, "height_over_the_clean_face's_outermost_heavy_atom_ang": 4.5, "doubt": "With a hole in every cell the work function is under 2 eV, so the species probably draws too many electrons. In one such test, putting the holes twice as far apart cut those by 30%, and the line by 0.11 eV. The hole draws much of an electron from the slab, although it lies over 4 Å above the surface. That state may be weak in a spectrum, whose main line would then lie higher.", "binding_energy_eV": {"r²SCAN": 287.57, "RPBE": 287.44, "PBEsol": 287.37}, "shifts": [{"from": "free AlH3(NMe3)'s C bonded to 3 H and N", "eV": {"r²SCAN": 0.06, "RPBE": -0.18, "PBEsol": 0.01}, "initial-state_part_in_r²SCAN_eV": 1.67, "final-state_part_in_r²SCAN_eV": -1.61}], "in_r²SCAN": {"bader_charge_without_and_with_the_hole_e": [0.27, -0.83], "species'_gain_of_bader_electrons_with_the_hole": 0.74, "range_of_the_like_atoms'_initial-state_shifts_from_this_one_eV": [0.0, 0.05], "correction_for_the_hole's_images_already_included_eV": -0.04}}, {"line": "Mo 3d5/2", "atom": "Mo4", "which_is": "surface Mo bonded to H and 10 Mo, and to Al of the species", "atoms_like_it_with_itself": 3, "bond_lengths_ang": {"H": [1.86], "Mo": "2.70 to 3.22", "species Al": [2.55]}, "height_over_the_clean_face's_outermost_heavy_atom_ang": 0.1, "binding_energy_eV": {"r²SCAN": 227.63, "RPBE": 227.63, "PBEsol": 227.62}, "shifts": [{"from": "the substrate's own line", "eV": {"r²SCAN": -0.26, "RPBE": -0.26, "PBEsol": -0.27}, "initial-state_part_in_r²SCAN_eV": -0.22, "final-state_part_in_r²SCAN_eV": -0.04}], "in_r²SCAN": {"bader_charge_without_and_with_the_hole_e": [-0.02, -0.51], "range_of_the_like_atoms'_initial-state_shifts_from_this_one_eV": [0.0, 0.09], "correction_for_the_hole's_images_already_included_eV": 0.0}}, {"line": "Mo 3d5/2", "atom": "Mo5", "which_is": "surface Mo bonded to H and 10 Mo", "atoms_like_it_with_itself": 2, "bond_lengths_ang": {"H": [2.04], "Mo": "2.68 to 3.15"}, "height_over_the_clean_face's_outermost_heavy_atom_ang": 0.0, "binding_energy_eV": {"r²SCAN": 227.73, "RPBE": 227.71, "PBEsol": 227.71}, "shifts": [{"from": "the substrate's own line", "eV": {"r²SCAN": -0.17, "RPBE": -0.19, "PBEsol": -0.19}, "initial-state_part_in_r²SCAN_eV": -0.02, "final-state_part_in_r²SCAN_eV": -0.15}], "in_r²SCAN": {"bader_charge_without_and_with_the_hole_e": [0.05, -0.38], "correction_for_the_hole's_images_already_included_eV": 0.0}}], "agreement_of_the_functionals": {"shifts_whose_sign_they_agree_on": 3, "shifts_whose_sign_they_disagree_on": 0, "other_shifts_within_0.1_eV_of_zero_in_one_or_more": 2, "their_mean_span": "0.14 eV, or 43% of the shifts' mean size"}, "clean_face's_top_atoms'_binding_energies_in_r²SCAN_eV": ["Mo bonded to 10 Mo, 0.0 Å deep: 227.71", "Mo bonded to 14 Mo, 2.1 Å deep: 228.03"], "structure": {"about": "In Å, with z along the outward normal. The atoms with lines are numbered, and the rest of the species and the slab's nearest atoms follow.", "cell_ang": [[10.891, 0.0, 0.0], [-3.63, 10.268, 0.0], [0.0, 0.0, 23.0]], "atoms": ["Al1 0.00 0.00 0.00", "N2 -0.02 0.00 1.99", "C3 1.25 0.59 2.48", "Mo4 -1.25 -1.09 -1.93", "Mo5 4.24 -1.07 -1.96", "H -1.64 -0.73 -0.15", "H 0.14 1.79 -0.15", "C -0.15 -1.39 2.47", "C -1.17 0.81 2.46", "H 2.09 0.00 2.12", "H 1.35 1.61 2.10", "H 1.25 0.60 3.58", "H 0.69 -1.98 2.10", "H -0.16 -1.41 3.56", "H -1.07 -1.82 2.08", "H -1.20 0.82 3.55", "H -1.07 1.83 2.09", "H -2.09 0.38 2.07", "Mo 0.61 1.55 -1.93", "H 2.81 -1.99 -0.82", "Mo 1.53 -1.08 -1.91", "Mo 3.32 -2.34 -4.12", "Mo 6.92 -1.06 -1.98", "Mo 5.14 0.22 -4.13", "Mo -2.14 -2.36 -4.14", "Mo -0.30 -3.63 -1.99", "Mo 3.32 1.50 -1.99", "Mo -0.30 0.21 -4.15", "Mo 5.17 -3.65 -1.98", "Mo -2.17 1.53 -1.99", "Mo 3.31 -6.17 -1.98", "Mo 6.04 -2.34 -4.11", "Mo -3.03 0.22 -4.11", "Mo 2.41 0.23 -4.12", "Mo -3.03 -3.65 -1.99", "Mo 0.59 -2.35 -4.12", "Mo 6.04 1.49 -1.99", "Mo 2.42 -3.64 -1.96"]}, "run_times": ["the ground state of a slab in VASP, in PBEsol and then RPBE and then r²SCAN (81 atoms): 2,986 s on 16 vCPUs (Intel Xeon).", "a core hole of a slab in VASP, in PBEsol and then RPBE and then r²SCAN, 5 runs (81 atoms): 2,008 to 4,223 s each on 16 vCPUs (AMD EPYC, Intel Xeon)."]}